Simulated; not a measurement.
{"formula": "Ag2AuF", "space_group": "R3m", "property": "optical response and colour of a metal", "method": {"name": "r²SCAN", "program": "dft", "known_error": "In our tests on 21 metals, its reflectance near 633 nm missed the measured one by 4 percentage points in the median, but by 19 to 28 in copper, TiN and AuAl₂, and in an earlier test by 38 in VN."}, "notes": ["The spectrum is that of independent particles, without local fields or spin–orbit coupling. The free electrons' damping isn't calculated, but taken as 0.1 eV. The transitions between bands are smeared by 0.1 eV, and their lifetimes, which would smooth peaks and dips, are left out.", "A reflectance is a flat surface's at normal incidence, and the colour is that of its mirror reflection in daylight. They and ε are means over polarisations. The film is free-standing and has that mean ε, and the sunlight is AM1.5G. The sphere is far smaller than the wavelength, and a value for a range is a mean over photon energy.", "r²SCAN puts the filled d bands of Ag and Au too high, so any transitions from them begin too low, in a true metal by some tenths of an eV.", "The lowest plasmon is taken as the first energy at which ε₁ rises through zero with an ε₂ under 2, or under 5 if that zero is sharp."], "structure": {"cell": {"a": 2.963, "c": 24.382}, "sites": [["Ag", "3a", 0, 0, 0], ["Ag", "3a", 0, 0, 0.1885], ["Au", "3a", 0, 0, 0.4275], ["F", "3a", 0, 0, 0.5947]], "relaxed_in": "r²SCAN", "starting_structure": "a calculated one from the Alexandria database"}, "values": {"unscreened_plasma_energy_of_free_electrons_eV": 5.84, "least_unscreened_plasma_energy_over_polarisations_eV": 2.48, "polarisation_of_plasmon_and_onset": "across c", "lowest_plasmon_eV": null, "interband_onset_eV": 2.19, "reflectance_percent": {"450 nm": 34, "550 nm": 45, "633 nm": 76, "650 nm": 77}, "permittivity_at_633_nm": {"ε1": 5.4, "ε2": 3.4}, "interband_ε2": {"0.5 eV": 0.0, "0.75 eV": 0.0, "1 eV": 0.0, "1.25 eV": 0.0, "1.5 eV": 0.0, "2 eV": 4.1, "3 eV": 6.0, "5 eV": 4.2}, "colour_CIELAB": {"L*": 77, "a*": 19, "b*": 21, "C*": 29}, "sunlight_absorbed_by_an_opaque_piece_percent": 38, "daylight_through_a_10_nm_film_percent": 48, "width_of_hyperbolic_range_eV": 1.36, "absorption_of_a_small_sphere_in_water_um2_per_um3": {"400 to 700 nm": 40, "700 to 1350 nm": 1.1}, "mean_interband_ε2_from_800_to_2500_nm": 0.0}, "ground_state": {"method": "r²SCAN", "program": "dft", "energy_above_hull_meV_per_atom": 0, "magnetic_order": "none"}, "notes_on_the_results": {"notes": ["The free electrons' plasma energy is 5.84 eV (6.9 across c and 2.5 along c). The plasmon is given for light polarised across c, where the crystal conducts best. That polarisation's ε₁ first rises through zero at 2.51 eV, but with an ε₂ of 2.9 that is too damped to count as a plasmon. With such a loss a zero counts only if its width is under a fifth of its energy, and this one's width is 1.64 eV. That polarisation has no plasmon up to 24 eV. By axis, the lowest plasmons are: none under 8 eV (a zero at 2.51 eV is too damped) across c and 0.70 eV along c.", "Up to 8 eV, the mean ε₂ of the transitions between bands has a local peak of 9.8 at 2.5 eV. For light polarised across c, the ε₂ of the transitions between bands first reaches 1 at 2.19 eV.", "At 633 nm, by axis, ε is −5.4 + 0.74i across c and 27 + 8.7i along c. Depending on the polarisation, it reflects 91% across c and 47% along c, a contrast of 43 points by the unrounded values.", "Between 0.5 and 5 eV, a small sphere of it in water absorbs with its most prominent peak at 2.07 eV, where its cross-section for each volume is 169 μm² per μm³ and ε is −3.6 + 0.88i for the polarisation that absorbs most. The sphere's plasmon needs ε₁ near −3.5 and a small ε₂.", "From 0.75 eV to 2.11 eV the crystal is hyperbolic: ε₁ is negative for one polarisation and positive for another, and in both larger in size than ε₂. The loss matters least at 1.53 eV, where ε is −14 + 1.3i across c and 14 + 0.17i along c. Its lower end is set by the positive ε₁, and just beyond it ε is 1.2 + 1.5i along c. Its upper end is set by the positive ε₁, and just beyond it ε is 22 + 22i along c."]}, "run_times": {"this_property": ["r²SCAN single point with independent-particle optics (4 atoms, 1,024 k-points, 20 empty bands): 85 min on 4 vCPUs (AMD EPYC)."]}}